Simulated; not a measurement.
{"formula": "C6H6ClCuNO3", "space_group": "P-1", "property": "orbital make-up of the electronic states", "method": {"name": "r²SCAN+rVV10, with Löwdin's projections of the states", "program": "our DFT code", "known_error": "In our tests on 61 crystals, our DFT code and VASP agreed within 0.05 eV on a centre and 1 point on a share nine times in ten, but another choice of orbitals often changes a share by 10 to 60% of itself, and typically moves a centre by 0.1 eV, or by 0.3 for an early metal's d and 0.7 for a metal's p."}, "notes": ["Our DFT code projects the states on free atoms' orbitals, made orthogonal by Löwdin's method, and our own script averages over energy, so counts and shares are approximate.", "A shell's centre is the mean energy of the middle 80% of its filled states, over all its element's atoms, and its marks are the means around their 10% and 90% points. Its count includes its share of the bonds, so a formally empty shell has one too.", "Energies are from the valence-band top, and states are counted down to −12 eV. A shell may have gaps between its marks, so its centre is a mean and needn't be a level. Weight in a distant band can pull a mark far out, and the centre too.", "The shares of the highest filled and the lowest empty state are means over any states that are degenerate with them. Those within 0.3 eV can differ, since a flatter band nearby can outweigh that state.", "The rest of the states lies in shells that aren't named, such as most elements' outer s, or in no orbital, as between the atoms. Most metals' empty p shells aren't projected on, so their neighbours' counts and shares take in part of that weight.", "The remaining notes are on the crystal's structure and ground state.", "r²SCAN binds monovalent Cu in oxides too weakly against divalent Cu and the metal, by about 0.1 eV for each Cu atom in our test against measurement. So it makes Cu₂O unstable against CuO and Cu, though the real one is stable. r²SCAN binds monovalent Cu in halides too weakly against divalent Cu and the metal, by 0.3 to 0.5 eV for each Cu atom in our tests against measurement. So it makes the real CuCl, CuBr and CuI unstable, and halides with less Cu too stable.", "Without a U, the gap in r²SCAN+rVV10 of a compound with moments on an open d shell can be several times too narrow.", "r²SCAN+rVV10 can choose the wrong magnetic order, or give one to a crystal that really has none."], "caution": "Some of these results are doubtful; see the notes after them.", "structure": {"cell": {"a": 7.304, "b": 9.684, "c": 11.587, "alpha": 110.93, "beta": 103.81, "gamma": 97.27}, "sites": [["N", "2i", 0.2682, 0.3885, 0.1144], ["N", "2i", 0.228, 0.6071, 0.8782], ["H", "2i", 0.2192, 0.1636, 0.7016], ["H", "2i", 0.1877, 0.174, 0.5663], ["H", "2i", 0.1847, 0.1787, 0.9614], ["H", "2i", 0.1618, 0.0339, 0.1012], ["H", "2i", 0.1524, 0.521, 0.5611], ["H", "2i", 0.1447, 0.4038, 0.7183], ["H", "2i", 0.3356, 0.9571, 0.8825], ["H", "2i", 0.3533, 0.5894, 0.277], ["H", "2i", 0.3414, 0.4623, 0.4295], ["H", "2i", 0.3088, 0.8197, 0.0276], ["H", "2i", 0.522, 0.0659, 0.6346], ["H", "2i", 0.5097, 0.1688, 0.5538], ["Cu", "2i", 0.1456, 0.8784, 0.3957], ["Cu", "2i", 0.2495, 0.4989, 0.9971], ["C", "2i", 0.2181, 0.236, 0.0655], ["C", "2i", 0.2049, 0.1569, 0.1428], ["C", "2i", 0.2725, 0.8285, 0.6232], ["C", "2i", 0.1886, 0.5922, 0.6634], ["C", "2i", 0.1839, 0.5256, 0.7505], ["C", "2i", 0.2464, 0.7494, 0.7103], ["C", "2i", 0.2471, 0.2379, 0.276], ["C", "2i", 0.2332, 0.1573, 0.3636], ["C", "2i", 0.2896, 0.8342, 0.8432], ["C", "2i", 0.3125, 0.467, 0.2426], ["C", "2i", 0.3047, 0.3955, 0.3263], ["C", "2i", 0.2761, 0.7594, 0.9237], ["O", "2i", 0.1265, 0.1245, 0.6144], ["O", "2i", 0.1539, 0.7686, 0.5081], ["O", "2i", 0.4076, 0.9435, 0.6709], ["O", "2i", 0.1404, 1.0198, 0.3091], ["O", "2i", 0.3131, 0.2314, 0.4838], ["O", "2i", 0.4, 0.8584, 0.3851], ["Cl", "2i", 0.0446, 0.6715, 0.1364], ["Cl", "2i", 0.4535, 0.3247, 0.8692]], "relaxed_in": "r²SCAN+rVV10", "starting_structure": "a measured one from the Crystallography Open Database"}, "values": {"filled_shells": {"N 2p": {"electrons_per_atom": 3.6, "centre_eV": -5.46, "lower_mark_eV": -10.5, "upper_mark_eV": -2.2}, "H 1s": {"electrons_per_atom": 0.6, "centre_eV": -6.92, "lower_mark_eV": -10.2, "upper_mark_eV": -3.9}, "Cu 3d": {"electrons_per_atom": 9.3, "centre_eV": -2.41, "lower_mark_eV": -4.5, "upper_mark_eV": -1.0}, "C 2p": {"electrons_per_atom": 2.5, "centre_eV": -5.54, "lower_mark_eV": -9.4, "upper_mark_eV": -2.0}, "O 2p": {"electrons_per_atom": 4.8, "centre_eV": -4.62, "lower_mark_eV": -8.6, "upper_mark_eV": -1.7}, "Cl 3p": {"electrons_per_atom": 5.6, "centre_eV": -2.04, "lower_mark_eV": -3.9, "upper_mark_eV": -0.6}}, "shares_within_0.3_eV_of_the_valence_band_top_percent": {"Cl 3p": 46, "Cu 3d": 46, "N 2p": 3, "O 2p": 1, "C 2p": 1, "the rest": 3}, "shares_within_0.3_eV_of_the_conduction_band_bottom_percent": {"Cu 3d": 60, "O 2p": 13, "Cl 3p": 10, "N 2p": 6, "C 2p": 2, "H 1s": 1, "the rest": 7}, "shares_of_the_highest_filled_state_percent": {"Cl 3p": 49, "Cu 3d": 46, "N 2p": 2, "C 2p": 1, "the rest": 2}, "shares_of_the_lowest_empty_state_percent": {"Cu 3d": 64, "O 2p": 24, "C 2p": 3, "Cl 3p": 1, "N 2p": 1, "H 1s": 1, "the rest": 6}}, "ground_state": {"method": "r²SCAN+rVV10", "program": "our DFT code", "energy_above_hull_meV_per_atom": 192, "magnetic_order": "antiferromagnetic"}, "notes_on_the_results": {"notes": ["What a shell has below the lowest energy that is counted, as in the 2s bands of N, O and F, is left out, so its count can be short. That limit may run through a band here, so the marks and centres of N 2p and H 1s may depend on it.", "The remaining notes are on the crystal's structure and ground state.", "The crystal's relaxation moved far from the starting structure.", "Its volume ends 8% smaller and its cell's b ends 8% shorter than in the measured structure from which it began."]}, "run_times": {"this_property": ["Our DFT code, r²SCAN+rVV10 single point with density of states (72 atoms, 36 k-points, 336-point k-mesh for the density of states, spin-polarised): 22 min on 16 vCPUs (AMD EPYC)."]}}